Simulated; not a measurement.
{"formula": "IrIn4S2", "space_group": "C2/m", "property": "Mössbauer parameters", "of": {"nucleus": "193Ir"}, "method": {"name": "r²SCAN+rVV10", "program": "dft", "known_error": "These runs use's own PAW data, which differ from the ground state's."}, "notes": ["Spin–orbit coupling is left out, which can move the gradients at and beside Ir and In. In our tests it moved some heavy elements' by next to nothing, and Bi's in Bi₂Se₃ by over half."], "values": {"sites": {"Ir": {"isomer_shift_mm_per_s": -0.25, "quadrupole_splitting_mm_per_s": -4.43, "Vzz_1e21_V_per_m2": -28.6, "asymmetry": 0.18, "Vzz_axis": "towards a neighbouring In"}}}, "structure": {"cell": {"a": 11.706, "b": 3.899, "c": 7.597, "beta": 106.92}, "sites": [["Ir", "2a", 0, 0, 0], ["In", "4i", 0.119, 0, 0.3467], ["In", "4i", 0.3706, 0, 0.0773], ["S", "4i", 0.3516, 0, 0.4174]], "relaxed_in": "r²SCAN+rVV10", "starting_structure": "a calculated one from the Alexandria database"}, "ground_state": {"method": "r²SCAN+rVV10", "program": "dft", "energy_above_hull_meV_per_atom": 67, "magnetic_order": "none"}, "notes_on_the_results": {"notes": ["The parameters are for atoms at rest. Velocities are for the γ ray of 73 keV. The splitting has the sign of eQVzz, for the ground level's tabulated quadrupole moment Q of +751 mb (Stone, IAEA, INDC(NDS)-0833, 2021).", "By Löwdin's projections in the DFT code, Ir's d orbitals hold 8.29 electrons, and dxy + dx²−y² − (dxz + dyz)/2 − dz² is +0.04, with z along the axis of Vzz. These counts move charge from anions to cations, so they compare only between sites with like neighbours, and to about 0.03 electron. A positive imbalance makes Vzz more positive, but uneven p orbitals, which aren't counted, often outweigh it.", "The isomer shift is against Ir metal, from the density at the nucleus by a straight line that is fitted to the measured shifts of 7 sites. So few sites make the known error itself unsure, and five of them are complex ions, which we calculated in salts of our own choice."]}, "run_times": {"this_property": ["r²SCAN+rVV10 single point with electric field gradients (7 atoms, 2,880 k-points): 43 s on 16 vCPUs (Intel Xeon).", "r²SCAN+rVV10 single point with electric field gradients on a coarser k-mesh as a check (7 atoms, 1,152 k-points): 72 s on 4 vCPUs (Intel Xeon).", "r²SCAN+rVV10 single point (7 atoms, 648 k-points): 15 s on 16 vCPUs (AMD EPYC).", "Together these used 20 vCPU-minutes."]}}